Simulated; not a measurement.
{"formula": "Hf5Sn3O", "space_group": "P6_3/mcm", "property": "optical response and colour of a metal", "method": {"name": "r²SCAN", "program": "dft", "known_error": "In our tests on 21 metals, its reflectance near 633 nm missed the measured one by 4 percentage points in the median, but by 19 to 28 in copper, TiN and AuAl₂, and in an earlier test by 38 in VN."}, "notes": ["The spectrum is that of independent particles, without local fields or spin–orbit coupling. The free electrons' damping isn't calculated, but taken as 0.1 eV. The transitions between bands are smeared by 0.1 eV, and their lifetimes, which would smooth peaks and dips, are left out.", "A reflectance is a flat surface's at normal incidence, and the colour is that of its mirror reflection in daylight. They and ε are means over polarisations. The film is free-standing and has that mean ε, and the sunlight is AM1.5G. The sphere is far smaller than the wavelength, and a value for a range is a mean over photon energy. The dip is the lowest clear local minimum from 390 to 750 nm, and its place is only rough.", "The lowest plasmon is taken as the first energy at which ε₁ rises through zero with an ε₂ under 2, or under 5 if that zero is sharp. The strongest peak of energy loss can lie far higher. Over 8 eV ε₁ often grazes zero, so the plasmon can be many eV wide, and another zero could have counted. Its energy hasn't been tested against measurement."], "values": {"unscreened_plasma_energy_of_free_electrons_eV": 3.11, "least_unscreened_plasma_energy_over_polarisations_eV": 2.46, "polarisation_of_plasmon_and_onset": "along c", "lowest_plasmon_eV": 16.16, "interband_onset_eV": null, "reflectance_percent": {"450 nm": 46, "550 nm": 50, "633 nm": 49, "650 nm": 48}, "permittivity_at_633_nm": {"ε1": 9.4, "ε2": 20}, "dip_in_reflectance": {"wavelength_nm": 740, "reflectance_percent": 44}, "interband_ε2": {"0.5 eV": 56, "0.75 eV": 32, "1 eV": 22, "1.25 eV": 20, "1.5 eV": 17, "2 eV": 20, "3 eV": 14, "5 eV": 10}, "colour_CIELAB": {"L*": 76, "a*": -1, "b*": 3, "C*": 3}, "sunlight_absorbed_by_an_opaque_piece_percent": 49, "daylight_through_a_10_nm_film_percent": 23, "width_of_hyperbolic_range_eV": 0.0, "absorption_of_a_small_sphere_in_water_um2_per_um3": {"400 to 700 nm": 13, "700 to 1350 nm": 6.0}, "mean_interband_ε2_from_800_to_2500_nm": 27}, "structure": {"cell": {"a": 8.35, "c": 5.673}, "sites": [["Hf", "4d", "1/3", "2/3", 0], ["Hf", "6g", 0.234, 0, 0.25], ["Sn", "6g", 0.5995, 0, 0.25], ["O", "2b", 0, 0, 0]], "relaxed_in": "r²SCAN", "starting_structure": "a guess, made by putting other elements into a known structure and scaling its cell"}, "ground_state": {"method": "r²SCAN", "program": "dft", "energy_above_hull_meV_per_atom": 65, "magnetic_order": "none"}, "notes_on_the_results": {"notes": ["The free electrons' plasma energy is 3.11 eV (2.5 across c and 4.1 along c). The plasmon is given for light polarised along c, where the crystal conducts best. That polarisation's ε₁ first rises through zero at 1.25 eV, but with an ε₂ of 17 that is too damped to count as a plasmon. The lowest zero that is sharp, or has little loss, is the plasmon at 16.16 eV.", "Up to 8 eV, the mean ε₂ of the transitions between bands has a local peak of 21 at 2.1 eV. For light polarised along c, the ε₂ of the transitions between bands is already over 1 at 0.3 eV, the lowest energy that is looked at, so no onset is given. A clear window, in which it stays under 1 just above the plasmon, is looked for only where the plasmon lies under 5 eV.", "At 633 nm, depending on the polarisation, it reflects 47% across c and 52% along c, a contrast of 4 points by the unrounded values.", "The absorption of a small sphere of it in water has no strong, clear peak between 0.5 and 5 eV, but rises to 42 μm² per μm³ by 5 eV. The sphere's plasmon needs ε₁ near −3.5 and a small ε₂.", "From 5.08 eV to 6.23 eV, ε₁ is negative for one polarisation and positive for another, and that is the widest of several such stretches. But to count as hyperbolic it has to be larger in size than ε₂ in both, and no such range is 0.05 eV wide. Within that stretch it comes nearest at 5.60 eV, where ε is 1.8 + 9.1i across c and −1.7 + 8.6i along c."]}, "run_times": {"this_property": ["r²SCAN single point with independent-particle optics (18 atoms, 216 k-points, 329 bands, k·p interpolation between the k-points): 2.9 min on 4 vCPUs (AMD EPYC)."]}}